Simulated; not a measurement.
{"formula": "C12H14N4O3", "space_group": "P-1", "property": "relaxed structure and formation energy", "method": {"name": "r²SCAN+rVV10", "program": "dft", "known_error": "On molecular and organic crystals with hydrogen in our tests, none with a Hubbard U, it put 14 formation energies 0.1 eV per atom below their measured enthalpies, and made volumes 5% too small, on average. Its competing phases and elements may have used any of our builds. Put on one zero, their energies agreed within 0.13 meV per atom in nine of ten, but about one magnetic run in fifty ended in another state."}, "notes": ["The hull is built from a list of measured and predicted phases of these elements, in the same method. Most of those were relaxed by a learned potential and then loosely by DFT, which in a few left the potential's cell as it was.", "The formation energy leaves out zero-point energy, which matters with so much hydrogen.", "The cohesive energy is relative to free atoms, and not to free molecules.", "An organic compound can lie far above the hull and still keep, since its bonds change only over high barriers.", "The groups are judged by their atoms' distances, and leave out bonds to metals.", "A label such as C1 counts that element's sites, in the structure's order.", "The formation energy is relative to graphite, H₂ molecules, O₂ molecules and N₂ molecules.", "Our list of phases has no other structure of this formula, so none was compared.", "In a crystal of molecules, the gap in r²SCAN+rVV10 was typically 35 to 45% narrower than by G₀W₀ in our tests."], "values": {"formation_energy_eV_per_atom": -0.179, "energy_above_hull_meV_per_atom": 252, "cohesive_energy_eV_per_atom": 4.81, "band_gap_eV": 4.05, "gap_is_direct": false, "least_direct_gap_eV": 4.08, "density_g_per_cm3": 1.46, "volume_Å3_per_atom": 9.06, "magnetic_order": "none", "covalent_groups_of_non_metals_per_formula_unit": {"C12H14N4O3": 1}, "dimensions_of_bonding": 0, "is_polar": false, "nearest_neighbours_Å": {"C–H": 1.08, "C–O": 1.21, "N–N": 1.29, "C–N": 1.33, "C–C": 1.39}, "neighbours": {"C1 and C4": "3 H at 1.09 Å and 1 C at 1.50 to 1.51 Å", "C2": "1 H at 1.08 Å, 1 O at 1.42 Å, 1 N at 1.46 Å and 1 C at 1.51 Å", "C3": "3 O (1 at 1.21, 1 at 1.32 and 1 at 1.35 Å)", "C5": "2 H at 1.09 Å (109° apart), 1 O at 1.46 Å and 1 C at 1.50 Å (O–C–C 107°)", "C6, C7, C8, C11 and C12": "1 H at 1.08 Å and 2 C at 1.39 to 1.40 Å (C–C–C 120°)", "C9": "3 C (2 at 1.40 and 1 at 1.46 Å)", "C10": "2 N at 1.33 and 1.35 Å and 1 C at 1.46 Å", "H1, H2, H3, H4, H5, H6, H7, H8, H9, H10, H11, H12, H13 and H14": "1 C at 1.08 to 1.09 Å", "O1 and O2": "2 C at 1.32 to 1.46 Å (115 to 116° apart)", "O3": "1 C at 1.21 Å", "N1": "1 N at 1.35 Å and 2 C at 1.35 and 1.46 Å", "N2 and N3": "2 N at 1.29 to 1.35 Å (106 to 111° apart)", "N4": "1 C at 1.33 Å and 1 N at 1.35 Å (C–N–N 106°)"}, "lowest_mixture_of_other_formulas": [{"formula": "NH4CH2O2N", "space_group": "Ibam", "share_of_atoms": 0.333, "formation_energy_eV_per_atom": -0.731, "structure_is_from": "the Materials Project"}, {"formula": "C", "share_of_atoms": 0.333}, {"formula": "NH3·H2O", "space_group": "Pbca", "share_of_atoms": 0.212, "formation_energy_eV_per_atom": -0.675}, {"formula": "NH3", "space_group": "P2_13", "share_of_atoms": 0.121, "formation_energy_eV_per_atom": -0.365, "structure_is_from": "the Materials Project"}], "energy_above_that_mixture_meV_per_atom": 252}, "structure": {"cell": {"a": 7.721, "b": 8.755, "c": 9.304, "alpha": 86.98, "beta": 82.09, "gamma": 73.75}, "sites": [["C", "2i", 0.068, 0.1441, 0.147], ["C", "2i", 0.0875, 0.7079, 0.8605], ["C", "2i", 0.1343, 0.4503, 0.7715], ["C", "2i", 0.1431, 0.1486, 0.5208], ["C", "2i", 0.1472, 0.2092, 0.6679], ["C", "2i", 0.2987, 0.5268, 0.2909], ["C", "2i", 0.3072, 0.5689, 0.1445], ["C", "2i", 0.3393, 0.621, 0.3901], ["C", "2i", 0.3565, 0.7073, 0.0972], ["C", "2i", 0.3697, 0.7576, 0.9452], ["C", "2i", 0.3917, 0.7569, 0.3427], ["C", "2i", 0.4009, 0.8002, 0.1969], ["H", "2i", 0.0512, 0.0797, 0.2491], ["H", "2i", 0.0197, 0.2153, 0.4766], ["H", "2i", 0.0311, 0.1977, 0.7453], ["H", "2i", 0.0732, 0.0672, 0.0569], ["H", "2i", 0.0738, 0.6443, 0.9628], ["H", "2i", 0.1454, 0.0234, 0.5311], ["H", "2i", 0.1959, 0.1761, 0.1351], ["H", "2i", 0.2616, 0.1576, 0.4455], ["H", "2i", 0.2724, 0.1511, 0.7134], ["H", "2i", 0.2594, 0.4204, 0.3279], ["H", "2i", 0.2795, 0.4928, 0.0674], ["H", "2i", 0.3292, 0.5893, 0.5044], ["H", "2i", 0.4241, 0.8297, 0.4202], ["H", "2i", 0.4406, 0.906, 0.1587], ["O", "2i", 0.092, 0.6084, 0.743], ["O", "2i", 0.1334, 0.3786, 0.6507], ["O", "2i", 0.1641, 0.3882, 0.8881], ["N", "2i", 0.262, 0.7463, 0.8453], ["N", "2i", 0.3192, 0.8108, 0.7192], ["N", "2i", 0.4573, 0.857, 0.742], ["N", "2i", 0.4924, 0.8273, 0.8802]], "relaxed_in": "r²SCAN+rVV10", "before_relaxation": {"source": "a measured one from the Crystallography Open Database", "space_group": "P-1", "cell": {"a": 7.919, "b": 8.999, "c": 9.536, "alpha": 86.58, "beta": 82.18, "gamma": 76.23}, "sites": [["C", "2i", 0.0535, 0.156, 0.1517], ["C", "2i", 0.0949, 0.7064, 0.8598], ["C", "2i", 0.1374, 0.4571, 0.7751], ["C", "2i", 0.1498, 0.1676, 0.5312], ["C", "2i", 0.1505, 0.2241, 0.6731], ["C", "2i", 0.3086, 0.5315, 0.2795], ["C", "2i", 0.3174, 0.5722, 0.137], ["C", "2i", 0.3371, 0.6281, 0.3759], ["C", "2i", 0.3545, 0.712, 0.0912], ["C", "2i", 0.3695, 0.7607, 0.9414], ["C", "2i", 0.3753, 0.7658, 0.3305], ["C", "2i", 0.3848, 0.8084, 0.1891], ["H", "2i", 0.0358, 0.1049, 0.2418], ["H", "2i", 0.0486, 0.2254, 0.491], ["H", "2i", 0.0522, 0.2033, 0.7373], ["H", "2i", 0.0577, 0.0873, 0.0774], ["H", "2i", 0.0766, 0.652, 0.9506], ["H", "2i", 0.1466, 0.0614, 0.5387], ["H", "2i", 0.162, 0.1879, 0.1431], ["H", "2i", 0.254, 0.1792, 0.4714], ["H", "2i", 0.258, 0.1738, 0.7109], ["H", "2i", 0.2833, 0.4383, 0.3104], ["H", "2i", 0.2987, 0.5065, 0.0722], ["H", "2i", 0.3306, 0.6003, 0.4717], ["H", "2i", 0.3948, 0.8307, 0.3959], ["H", "2i", 0.4114, 0.9013, 0.159], ["O", "2i", 0.1004, 0.6089, 0.7459], ["O", "2i", 0.1368, 0.3888, 0.6574], ["O", "2i", 0.1623, 0.3988, 0.8881], ["N", "2i", 0.2632, 0.7503, 0.845], ["N", "2i", 0.3198, 0.8148, 0.721], ["N", "2i", 0.4566, 0.8599, 0.7427], ["N", "2i", 0.4912, 0.8286, 0.8787]]}}, "measured": ["Measured at an unlisted temperature: a = 7.919 Å, b = 8.999 Å, c = 9.536 Å, α = 86.58°, β = 82.18° and γ = 76.23° (Piotrowski et al., Journal of the American Chemical Society, 2016; COD 4125019). The relaxed volume is 8.5% smaller. In the measured cell, the relaxed fractional coordinates put every atom but H within 0.23 Å of its measured place, and every H within 0.36 Å. A measured place of H is often rough, above all where it was found with X-rays, which hardly see H and put it too near the atom that it is bonded to."], "notes_on_the_results": {"notes": ["DFT reaches this structure both by itself and after a learned potential has taken the relaxation's first steps. No distortion of lower symmetry was looked for, except any that an order of spins or orbitals brings, so the crystal may be unstable against one.", "Its volume ends 9% smaller than in the measured structure from which it began. The calculation leaves out thermal and zero-point expansion.", "The strongest bonds, judged by their lengths, form separate C₁₂H₁₄O₃N₄ groups, and the shortest contact between those is H–O at 2.22 Å. Between atoms other than H it is C–O at 3.07 Å.", "No moments survive from a start with parallel spins.", "The band gap is indirect, from the zone-boundary point k = (0, 0.5, 0.5) to the zone-boundary point k = (0.5, 0, 0.5). The least direct gap lies at the zone-boundary point k = (0, 0.5, 0.5). Here k is in the reciprocal axes of the conventional cell."]}, "run_times": {"relaxation_and_ground_state": ["The learned potential PET-MAD, first guess at the structure, which DFT may not use (66 atoms): 33 s on 4 vCPUs (Intel Xeon).", "r²SCAN+rVV10 single point, 2 runs (66 atoms, 3×3×3 k-mesh, spin-polarised): 23 to 27 s each on 16 vCPUs (Intel Xeon).", "r²SCAN+rVV10 relaxation, 5 runs (66 atoms): from 12 s (3×3×3 k-mesh, 2 steps) to 57 s (3×3×3 k-mesh, 15 steps) on 16 vCPUs (Intel Xeon), summing to 2.8 min.", "r²SCAN+rVV10 single point with band energies, 2 runs (66 atoms, 3×3×3 k-mesh): 18 s (bands at 45 k-points) and 30 s (bands at 77 k-points) on 16 vCPUs (Intel Xeon).", "Together these used 73 vCPU-minutes."]}}